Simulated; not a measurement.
{"film": "amorphous In–Ga–Zn oxide (In:Ga:Zn = 1:2:1)", "defect": "an added water molecule", "series": "Water molecules in amorphous In–Ga–Zn oxide (In:Ga:Zn = 1:2:1), from site to site", "method": "Plane-wave PAW DFT in our DFT code, at the one k-point (¼, ¼, ¼) and at the film's own fixed lattice. r²SCAN found the structures, with the middle of a smooth cutoff at 330 eV in the searches and then at 540 eV. HSE06, DD-PBE0 and HISS are single points at those structures, at 510 eV. DD-PBE0 has 1/ε∞ = 0.287 of exact exchange, by the film's calculated ε∞, and HISS is a double range-separated hybrid. An even number of electrons was relaxed without spin, and then tested for a lower magnetic state in r²SCAN, but not in the hybrids. \"HSE06, relaxed\" is no single point, but has each structure converged again in HSE06. At each charge DFT relaxed starting structures about the site. Where a first round of those gave a form of the wanted sort, with an even number of electrons, a learned potential proposed more. The lowest form of that sort was taken, which needn't be the lowest in the cell. Where hops were searched, it then settled, step by step, into any lower minimum that it reaches with its charge kept, either over less than 0.2 eV or, if that minimum is no hop away, by a way no higher than its lowest hop. The film wasn't annealed about it. Only the neutral molecule was searched, whole or split into two hydroxyls. For those, each H in turn was also tried on every O within 6 Å of the chosen one, so they needn't be neighbours. The first starts lay within about 3.5 Å of the chosen O, and were followed wherever they relaxed to. No dispersion correction was added, which would lower a molecule's energy in the film. Its turning and rattling are treated as harmonic vibrations, which is crude in a wide void. A formation energy counts from the free molecule at rest. The edges are from a 2×2×2 mesh through Γ. Electrons that spread over more than a quarter of the atoms are the band's, and give no value. Atoms' charges and spins, lengths and harmonic wavenumbers are r²SCAN's, the last with all but the defect's own atoms held. A free energy adds the ideal gases, those atoms' modes and an O₂'s spin states, less the chosen O's three modes for each O of the film that those atoms include or replace, and no other change in the film's vibrations or edges. To see whether the glass itself had relaxed, each of r²SCAN's forms was undone and relaxed, which can miss a gain. A form one hop away wasn't, and may include one. It's the end of a hop that was recorded, and others may end lower. In, Ga and Zn count as bonded to O, F or N within 2.65, 2.35 and 2.5 Å, and to Cl within 0.35 more. Two anions are bonded within 2.1 Å, or 2.3 with Cl. A metal's count of O leaves out an added O₂. Its bond to O is broken or made if it passes that length by 0.15 Å on both sides. Coordinates are in Å from the middle of the defect's anions, or from the O that has most of a lone hole, as are a form's distances to the chosen site and to other forms. The film's change leaves out any atom that is added or taken out, with its bonds.", "film's_making": "The film is modelled by 8 cubic, periodic and stoichiometric cells of 171 atoms, with no surface and no hydrogen of their own. A learned potential cooled each from a melt, at 10 K/ps from 1,900 to 700 K, at no pressure. r²SCAN relaxed the cells to zero pressure, though a cube keeps a shear stress of about 1 GPa, and aged them: it put a vacancy (neutral, and +2) or a proton at each O, or a hydride beside each metal atom, relaxed, undid that and relaxed again, and kept any form that was over 0.04 eV lower with no O–O or metal–metal bond. A wider search can still find lower ones. A sputtered or ALD film isn't made so, and its structure may differ.", "known_errors": "At 30 sites of ten such defects in three compositions, r²SCAN's search was repeated with up to twice the starts and other random shakes. Of their 55 forms, 51 kept their energy within 0.05 eV. The other four differed by 0.3 to 0.5 eV (20 to 35% of r²SCAN's mean gap), two each way, so a search can miss a lower form. In cells four times as large, relaxed again in r²SCAN at the lower cutoff and with no new search, 55 formation energies moved by 0.13 eV, and 39 levels by 0.12 (root mean squares; both about 9% of that gap). Those of charged added O, of two holes and of two trapped electrons moved by up to 0.5. At the same structures, 16 r²SCAN levels differed in VASP by 0.04 eV, and 47 formation energies by 0.08 (root mean squares; 3 and 6% of that gap).", "lab_check": "No energy or level of this defect in an amorphous film was compared with a measurement, so those and their trends with composition are unchecked. In crystals, the enthalpies of making Zn(OH)₂, GaOOH and In(OH)₃ from their metals' oxides and water vapour were compared with measured ones, at 298 K and with r²SCAN's harmonic modes. HSE06's were 20% off (0.14 eV for each H₂O; a root mean square), within our bar of 0.2 eV, DD-PBE0's 19%, HISS's 18% and r²SCAN's 6%. HSE06's changes between metals were off by 97% of the measured changes (0.2 eV), which misses our bar of 50%, mostly as it binds GaOOH's water too weakly. The other hybrids' were about as far off, and r²SCAN's by 25%.", "cell": {"atoms": "In18 Ga36 Zn18 O99", "side_Å": 12.88, "film's_density_g/cm³": 5.66}, "site": "cell 2, site 126, an O that was chosen beside its cell's widest void", "cell's_gap_eV": {"r²SCAN": 1.57, "HSE06": 2.7, "DD-PBE0": 3.76, "HISS": 3.63, "HSE06, relaxed": 2.75}, "charges": [{"charge": "0", "starting_structures": "179", "it_is": "two hydroxyls", "its_anions": [{"atom": "O", "its_metals_(and_how_many_O_each_has)": "Ga at 1.83 Å (5 O), In at 2.09 Å (6 O)", "Bader_charge_e": -1.3}, {"atom": "O", "its_metals_(and_how_many_O_each_has)": "In at 2.13 Å (5 O), In at 2.28 Å (6 O)", "Bader_charge_e": -1.25}], "hydrogen": [{"nearest_O_Å": 0.966, "next_O_Å": 2.45, "between_those_O_Å": 3.31, "nearest_O's_metals": "In at 2.13 Å (5 O), In at 2.28 Å (6 O)", "other_H_Å": 6.855, "Bader_charge_e": 0.57}, {"nearest_O_Å": 0.984, "next_O_Å": 1.67, "between_those_O_Å": 2.58, "nearest_O's_metals": "Ga at 1.83 Å (5 O), In at 2.09 Å (6 O)", "other_H_Å": 6.855, "Bader_charge_e": 0.64}], "from_the_chosen_site_Å": 1.83, "film's_change": {"furthest_move": "O by 0.90 Å", "move_over_0.5_Å": "5 O and 1 In", "bonds_broken": "1 In–O and 2 Zn–O", "bonds_made": "2 In–O and 2 Ga–O"}, "atoms_within_3.5_Å_xyz": "Ga 0.31 -0.06 -1.82; O 0.34 0.56 1.83; O 1.66 -0.76 -0.81; O 0.45 1.67 -1.20; In 1.81 1.07 0.37; O -2.18 -0.92 0.69; Ga -1.34 -0.17 2.10; O -1.43 -0.62 -2.03; H 1.77 -1.42 2.02; Zn -1.77 -2.56 -0.54; In -3.08 0.18 -0.92; O -0.09 -3.16 -1.12; In 1.92 -2.85 -0.49", "its_own_atoms'_wavenumbers_cm⁻¹": [3732, 3287, 1135, 859, 787, 629, 592, 451, 413, 316, 205, 182], "formation_energy_eV": {"r²SCAN": -1.39, "HSE06": -0.97, "DD-PBE0": -0.98, "HISS": -0.95, "HSE06, relaxed": -0.97}, "to_add_for_a_free_energy_eV": {"against": "0.01 bar of H₂O"}, "lowest_form_of_the_other_sort": {"it_is": "a whole molecule", "its_anions": [{"atom": "O", "its_metals_(and_how_many_O_each_has)": "In at 2.36 Å (6 O)", "Bader_charge_e": -1.3}], "hydrogen": [{"nearest_O_Å": 0.997, "next_O_Å": 1.65, "between_those_O_Å": 2.63, "nearest_O's_metals": "In at 2.36 Å (6 O)", "other_H_Å": 1.635, "Bader_charge_e": 0.63}, {"nearest_O_Å": 0.991, "next_O_Å": 1.78, "between_those_O_Å": 2.69, "nearest_O's_metals": "In at 2.36 Å (6 O)", "other_H_Å": 1.635, "Bader_charge_e": 0.63}], "from_the_chosen_site_Å": 2.66, "film's_change": {"furthest_move": "O by 0.68 Å", "move_over_0.5_Å": "2 O and 1 Zn", "bonds_broken": "1 In–O, 3 Ga–O and 2 Zn–O", "bonds_made": "3 Ga–O and 1 Zn–O"}, "atoms_within_3.5_Å_xyz": "O 0.00 0.00 0.00; H 0.13 0.92 0.33; H -0.85 -0.38 0.35; In -0.08 -0.55 -2.30; O -2.17 -1.32 0.68; O 1.05 2.45 0.30; O 2.03 -0.53 -1.70; O -0.16 -2.48 -1.34; O -0.67 0.11 2.80; O -0.40 1.49 -2.43; In 2.44 1.48 -0.95; O 0.40 -2.51 1.64; In 1.50 -2.64 -0.16; Ga 0.67 -1.21 2.88; Ga -1.61 -2.77 -0.27; Ga -2.40 -0.45 2.24", "its_own_atoms'_wavenumbers_cm⁻¹": [3228, 3066, 1606, 936, 806, 767, 343, 254, 167], "formation_energy_eV": {"r²SCAN": -0.66, "HSE06": -0.32, "DD-PBE0": -0.36, "HISS": -0.45, "HSE06, relaxed": -0.32}, "to_add_for_a_free_energy_eV": {"against": "0.01 bar of H₂O", "100 °C": 0.84}}}], "two_hydroxyls_over_the_whole_molecule_eV": {"r²SCAN": -0.74, "HSE06": -0.65, "DD-PBE0": -0.62, "HISS": -0.5, "HSE06, relaxed": -0.64}, "note_on_the_runs": "A run of rough relaxations has up to four, with the time of all and the steps of the longest.", "run_times": ["rough r²SCAN relaxations of a search, in our DFT code, 49 runs (171 to 174 atoms): 220 to 3,430 s each on 4 vCPUs (AMD EPYC, Intel Xeon).", "relaxations with a learned potential, and not DFT (174 atoms): 6 s on one shared H100.", "r²SCAN relaxation and single point, in our DFT code, 4 runs (171 to 174 atoms): 147 to 739 s each on 8 vCPUs (AMD EPYC, Intel Xeon).", "single points in HSE06, DD-PBE0, HISS, with the search for lower states, in our DFT code, 2 runs (174 atoms): 51 to 54 s each on one H100.", "HSE06 relaxation and single point, in our DFT code, 2 runs (174 atoms): 24 to 26 s each on one H100.", "r²SCAN force constants by finite differences, in our DFT code, 3 runs (171 to 174 atoms): 275 to 614 s each on 8 vCPUs (AMD EPYC).", "the molecule H₂O in each method, with its modes, in our DFT code (3 atoms): 421 s on 8 vCPUs (Intel Xeon).", "rough r²SCAN relaxations of a search, in our DFT code (171 atoms): 62 s on 8 vCPUs (AMD EPYC).", "r²SCAN relaxation and single point, in our DFT code (171 atoms): 14 s on one H200.", "single points in HSE06, DD-PBE0, HISS, with the search for lower states, in our DFT code (171 atoms): 55 s on one H200.", "HSE06 relaxation and single point, in our DFT code (171 atoms): 23 s on one H200.", "single points in r²SCAN, HSE06, DD-PBE0, HISS, with the search for lower states, in our DFT code (171 atoms): 134 s on one H200.", "single points in HSE06, with the search for lower states, in our DFT code (171 atoms): 43 s on one H200."]}